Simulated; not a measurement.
{"formula": "Sb4SiTe7", "space_group": "P-3m1", "property": "vacancy", "of": {"defect": "Te vacancy", "site": ["Te", "2c", 0, 0, 0.222], "charge": 0}, "method": {"name": "r²SCAN+rVV10 supercell, relaxed in a fixed cell", "program": "dft", "known_error": "In 25 pure metals the vacancy's energy was 0.3 eV from the measured one on average and up to 1.1 eV off, and five vacancies other than O's in compounds with a gap were 0.2 to 1.1 eV too low; no alloy or metallic compound was checked, and of magnetic compounds only two oxides, whose O vacancies were 0.3 and 0.9 eV too high."}, "notes": ["It is in a supercell of 84 atoms that repeats every 11.2 Å.", "In the compound the chemical potential of Te is at most its element's, and wherever it is lower, the vacancy costs less by as much.", "Only the neutral defect was calculated, though in a crystal with a gap a charged one may cost less.", "An element's sites are numbered in the order in which the structure lists them.", "The values leave out spin–orbit coupling.", "The remaining notes are on the crystal's structure and ground state.", "Without spin–orbit coupling, a narrow gap in r²SCAN+rVV10 of a compound of Sb, Te, Hg or Tl can be too wide as well as too narrow.", "With spin–orbit coupling a gap in r²SCAN+rVV10 is usually too narrow, so it needn't be nearer the real one than the gap without."], "structure": {"cell": {"a": 4.247, "c": 24.018}, "sites": [["Sb", "2d", "1/3", "2/3", 0.1505], ["Sb", "2d", "1/3", "2/3", 0.417], ["Si", "1a", 0, 0, 0], ["Te", "1b", 0, 0, 0.5], ["Te", "2c", 0, 0, 0.222], ["Te", "2d", "1/3", "2/3", 0.6544], ["Te", "2d", "1/3", "2/3", 0.9339]], "relaxed_in": "r²SCAN+rVV10", "starting_structure": "a calculated one from the Alexandria database"}, "values": {"formation_energy_with_its_atom_put_in_its_element_eV": 1.39, "element_as": "trigonal Te (space group P3_121)", "change_of_net_moment_muB": 0.0}, "ground_state": {"method": "r²SCAN+rVV10", "program": "dft", "energy_above_hull_meV_per_atom": 62, "magnetic_order": "none"}, "notes_on_the_results": {"notes": ["Of the sites that DFT relaxed, the cheapest is Te2. With no atom moved, it would take 1.69 eV in a run without spin, and perhaps far less with spin.", "Relaxing moves the nearest atoms: 3 Sb by between 0.47 Å inwards and 0.17 Å outwards. The only distance that shortens by 0.4 Å or more, to under 3.6 Å, is Sb–Sb, from 4.25 to 3.23 Å.", "The crystal's gap in r²SCAN+rVV10 is 0.24 eV, and the vacancy leaves no level deep in it, and no free electrons or holes. Its filled levels lie in the valence band or near it, so any electrons that it frees lie that low, which doesn't rule out a deep donor.", "A learned potential (PET-OMat) gave DFT its first guesses, and found no other low minimum by pushing the atoms around this vacancy. From the undistorted crystal, DFT reached the same energy. Also relaxed: Te3, 0.15 eV higher (its largest move is Sb's 0.44 Å and its shortest new contact is Sb–Sb at 3.46 Å); Te4, 0.36 eV higher (its largest move is Sb's 0.72 Å and its shortest new contact is Sb–Sb at 3.13 Å); Te1, 0.52 eV higher (its largest move is Sb's 0.18 Å)."]}, "run_times": {"this_property": ["The learned potential PET-OMat, relaxations of a supercell with a vacancy (83 atoms, 4 defect positions): 84 s on 16 vCPUs (AMD EPYC).", "r²SCAN+rVV10 relaxation in a fixed cell, 7 runs (4 k-points): from 34 s (83 atoms, 6 steps) to 4.5 min (83 atoms, 10 steps) on 16 vCPUs, summing to 19 min.", "r²SCAN+rVV10 relaxation in a fixed cell, 2 runs (83 atoms, 4 k-points): 9 s (14 steps) and 10 s (17 steps) on one H100 GPU.", "r²SCAN+rVV10 single point, 20 runs: from 21 s (83 atoms, 4 k-points) to 3.0 min (84 atoms, 24 k-points) on 16 vCPUs, summing to 31 min.", "r²SCAN+rVV10 single point, 2 runs (12 atoms): 21 s (28 k-points) and 77 s (168 k-points) on 4 vCPUs.", "r²SCAN+rVV10 single point, 3 runs (83 atoms, 4 k-points): from 3 s to 5 s (spin-polarised) on one H100 GPU, summing to 13 s.", "Together these used 14 vCPU-hours and 32 s of an H100.", "Its runs, timed or not, include those on the perfect crystal, but not any shared ones behind its element's energy."]}}